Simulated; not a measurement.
{"material": "amorphous Hf₀.₇Ti₀.₃O₂ on Ge", "family": "amorphous insulators on silicon, germanium and other cubic channels", "design": {"channel": "Ge", "host": "Hf", "guest": "Ti", "share": 0.3, "nitrogen": 0}, "what": "one cell of amorphous Hf₀.₇Ti₀.₃O₂", "formula": "Hf23Ti10O66", "method": "Quenched from the melt with the learned potential PET-MAD, which also gave the vibrations, and relaxed with its cell in r²SCAN (our DFT code). The gap with vibrations is from one snapshot, so its difference from the gap at rest is noisy. A gap is at Γ. It passes over one filled level for every 20 anions, and up to as many empty ones that are spread over fewer than ten atoms. The optical permittivity is from r²SCAN in VASP.", "check_against_measurements": {"summary": "This method failed its check, against internal photoemission from one group on 12 channels and photoemission from seven groups on silicon. Between channels, a change in the insulator's conduction edge over the channel's valence edge was 0.68 eV off (root mean square), where 0.5 was allowed and predicting no change gives 0.70. A change of insulator was 0.69 eV off for electrons, against 0.64, and 0.87 for holes, against 0.92. Without silica, both were about twice as far off as predicting no change. Against internal photoemission, the conduction edges of insulators other than silica lay 0.5 eV too low on silicon, on average, and 0.5 eV too high on germanium. Barriers for holes were 0.7 eV too high on average, and Al₂O₃'s and HfO₂'s on silicon 0.9 to 2.3 eV too high. Nine of the alloy channels weren't compared, SiGe among them. The channel's gap, which the barrier for electrons subtracts, is unchecked, as are the density, the permittivity and the bonds.", "properties": {}}, "caveats": ["By our own rule, a cell is partly crystallised if its cations' strongest Bragg peak is over half a perfect crystal's. Glassy ones have 0.15 to 0.4 of it, and some lie between.", "The hybrid's gaps of these glasses can miss those of real films by about 2 eV either way. Silica's is 9.9 eV against a measured 8.9 (Afanas'ev and Stesmans, 2000)."], "quench_ps": 13.8, "partly_crystallised": false, "density_g_cm3": 7.575, "optical_permittivity_zz": 4.416, "gap_ev": {"r2scan": 3.597, "hse06": 4.829, "dielectric_dependent_pbe0": 5.366, "dielectric_dependent_pbe0_with_vibrations": 5.174}, "cations": {"Hf": {"anions_around": 6.478, "median_bond_angstrom": 2.117}, "Ti": {"anions_around": 5.6, "median_bond_angstrom": 1.92}}, "largest_force_left_ev_angstrom": 0.054, "structure_from_learned_potential": {"lattice_angstrom": [[10.838, 0.0, 0.0], [0.0, 10.838, 0.0], [0.0, 0.0, 10.838]], "sites_fractional": [["Hf", 0.0894, 0.2078, 0.3433], ["O", 0.3029, 0.9943, 0.0012], ["O", 0.3726, 0.9689, 0.2308], ["O", 0.7846, 0.7848, 0.8824], ["Hf", 0.1586, 0.629, 0.8414], ["Hf", 0.0199, 0.4993, 0.3733], ["Ti", 0.7982, 0.0295, 0.6517], ["Hf", 0.1583, 0.3524, 0.621], ["O", 0.4208, 0.0799, 0.5129], ["O", 0.9389, 0.1086, 0.2817], ["O", 0.4671, 0.3201, 0.33], ["Hf", 0.4299, 0.9695, 0.8647], ["O", 0.9395, 0.9233, 0.656], ["O", 0.8193, 0.2532, 0.9812], ["O", 0.1386, 0.4903, 0.7299], ["Ti", 0.517, 0.4564, 0.6281], ["Hf", 0.7592, 0.946, 0.9632], ["O", 0.9893, 0.6425, 0.4681], ["Hf", 0.7665, 0.64, 0.1244], ["O", 0.7776, 0.6277, 0.6097], ["O", 0.0795, 0.6065, 0.0114], ["O", 0.0307, 0.2762, 0.7697], ["O", 0.1833, 0.1887, 0.5106], ["O", 0.5597, 0.4221, 0.7851], ["O", 0.3028, 0.2488, 0.9704], ["Hf", 0.4161, 0.2924, 0.8267], ["O", 0.5921, 0.0103, 0.3546], ["O", 0.4735, 0.8721, 0.6958], ["Ti", 0.8736, 0.2363, 0.8052], ["Hf", 0.5618, 0.915, 0.5351], ["Hf", 0.1195, 0.8871, 0.7156], ["O", 0.5381, 0.3136, 0.9781], ["O", 0.9993, 0.3318, 0.483], ["O", 0.1852, 0.7486, 0.3288], ["Hf", 0.8913, 0.9338, 0.2234], ["Hf", 0.8026, 0.3274, 0.5062], ["O", 0.6372, 0.7632, 0.4551], ["Hf", 0.4394, 0.6438, 0.0334], ["O", 0.4805, 0.1324, 0.7885], ["O", 0.6228, 0.5742, 0.0126], ["Hf", 0.3178, 0.4448, 0.3095], ["O", 0.2355, 0.277, 0.2493], ["O", 0.46, 0.7818, 0.9062], ["O", 0.2795, 0.9895, 0.7484], ["O", 0.1207, 0.1355, 0.0607], ["Ti", 0.1426, 0.215, 0.9033], ["Hf", 0.5516, 0.9655, 0.1801], ["O", 0.9737, 0.3403, 0.2258], ["O", 0.6843, 0.3577, 0.155], ["O", 0.1742, 0.0507, 0.2911], ["O", 0.7606, 0.8262, 0.1244], ["O", 0.1539, 0.8197, 0.8926], ["Ti", 0.1366, 0.6938, 0.176], ["O", 0.2558, 0.7358, 0.6993], ["O", 0.5147, 0.7697, 0.18], ["Ti", 0.4129, 0.714, 0.7464], ["Hf", 0.8449, 0.7561, 0.7129], ["O", 0.8503, 0.4995, 0.0185], ["O", 0.075, 0.3575, 0.983], ["O", 0.7126, 0.8788, 0.6486], ["O", 0.3712, 0.3803, 0.6414], ["O", 0.7901, 0.373, 0.7751], ["O", 0.1518, 0.5178, 0.2255], ["O", 0.1935, 0.9513, 0.5435], ["O", 0.8604, 0.1895, 0.6271], ["O", 0.6802, 0.6207, 0.2826], ["Hf", 0.8066, 0.6683, 0.4302], ["O", 0.196, 0.4453, 0.4529], ["Hf", 0.5633, 0.1845, 0.4243], ["Hf", 0.2634, 0.9013, 0.3741], ["O", 0.5761, 0.9795, 0.9899], ["Hf", 0.6981, 0.4082, 0.9383], ["O", 0.282, 0.7084, 0.1043], ["Hf", 0.8205, 0.2245, 0.1758], ["O", 0.0213, 0.7167, 0.7398], ["O", 0.9332, 0.6067, 0.2183], ["O", 0.4237, 0.8266, 0.4283], ["Ti", 0.5243, 0.7008, 0.3426], ["O", 0.6553, 0.0837, 0.5638], ["O", 0.8293, 0.4764, 0.4092], ["Ti", 0.2848, 0.0906, 0.611], ["O", 0.3468, 0.5853, 0.8749], ["O", 0.7842, 0.0688, 0.8154], ["O", 0.2477, 0.2246, 0.7417], ["O", 0.7363, 0.056, 0.1562], ["O", 0.9218, 0.99, 0.0284], ["O", 0.0756, 0.0489, 0.8409], ["O", 0.859, 0.8392, 0.3688], ["Hf", 0.1053, 0.9551, 0.002], ["O", 0.6172, 0.3422, 0.5403], ["O", 0.4837, 0.1579, 0.1596], ["Hf", 0.2936, 0.1229, 0.146], ["O", 0.7397, 0.2328, 0.3619], ["O", 0.049, 0.8458, 0.1526], ["Ti", 0.5204, 0.3292, 0.1491], ["O", 0.4337, 0.5701, 0.3826], ["O", 0.4164, 0.4716, 0.1399], ["Ti", 0.0109, 0.4657, 0.0838], ["O", 0.5003, 0.6219, 0.6397]]}, "structure_after_r2scan": {"lattice_angstrom": [[10.997, 0.232, -0.059], [0.232, 11.011, 0.106], [-0.059, 0.106, 10.217]], "sites_fractional": [["Hf", 0.0889, 0.2031, 0.3369], ["O", 0.2644, 0.0696, 0.9638], ["O", 0.3497, 0.9518, 0.1673], ["O", 0.7869, 0.7758, 0.9272], ["Hf", 0.1743, 0.6314, 0.8499], ["Hf", 0.0131, 0.4904, 0.3759], ["Ti", 0.7944, 0.025, 0.6594], ["Hf", 0.1691, 0.3553, 0.6343], ["O", 0.4372, 0.076, 0.492], ["O", 0.9377, 0.1055, 0.2954], ["O", 0.4604, 0.3282, 0.3219], ["Hf", 0.3969, 0.9786, 0.8496], ["O", 0.9368, 0.9173, 0.6681], ["O", 0.8348, 0.2735, 0.9744], ["O", 0.147, 0.4938, 0.7459], ["Ti", 0.5034, 0.4563, 0.598], ["Hf", 0.7414, 0.957, 0.9822], ["O", 0.9915, 0.641, 0.4599], ["Hf", 0.7611, 0.6557, 0.0986], ["O", 0.7938, 0.6383, 0.6295], ["O", 0.0526, 0.6201, 0.0053], ["O", 0.0356, 0.2881, 0.7654], ["O", 0.1834, 0.1889, 0.5269], ["O", 0.5608, 0.4168, 0.7685], ["O", 0.3654, 0.274, 0.0306], ["Hf", 0.4335, 0.2914, 0.8327], ["O", 0.6409, 0.9928, 0.3458], ["O", 0.4517, 0.8808, 0.6742], ["Ti", 0.8946, 0.2189, 0.8077], ["Hf", 0.571, 0.9163, 0.5322], ["Hf", 0.1197, 0.8708, 0.6899], ["O", 0.5748, 0.2929, 0.9674], ["O", 0.0037, 0.3249, 0.4814], ["O", 0.2651, 0.6765, 0.2964], ["Hf", 0.828, 0.9631, 0.2679], ["Hf", 0.8025, 0.3243, 0.5307], ["O", 0.6313, 0.7501, 0.4652], ["Hf", 0.4469, 0.6376, 0.0192], ["O", 0.4734, 0.1252, 0.788], ["O", 0.623, 0.5752, 0.9892], ["Hf", 0.3103, 0.461, 0.314], ["O", 0.2344, 0.2918, 0.2676], ["O", 0.44, 0.7918, 0.8978], ["O", 0.2484, 0.007, 0.7087], ["O", 0.1188, 0.1422, 0.1226], ["Ti", 0.1397, 0.2234, 0.9178], ["Hf", 0.5343, 0.9377, 0.1889], ["O", 0.9636, 0.3475, 0.2208], ["O", 0.6729, 0.3655, 0.1579], ["O", 0.2241, 0.0578, 0.3368], ["O", 0.7125, 0.846, 0.1547], ["O", 0.1426, 0.866, 0.8899], ["Ti", 0.1453, 0.6782, 0.1553], ["O", 0.2518, 0.7324, 0.6954], ["O", 0.4963, 0.7465, 0.1701], ["Ti", 0.4149, 0.715, 0.7337], ["Hf", 0.8509, 0.7581, 0.7416], ["O", 0.8445, 0.5097, 0.9934], ["O", 0.0954, 0.3677, 0.9946], ["O", 0.7084, 0.8778, 0.6749], ["O", 0.3699, 0.3721, 0.6314], ["O", 0.7926, 0.3541, 0.7381], ["O", 0.1331, 0.5121, 0.2154], ["O", 0.1939, 0.8988, 0.5021], ["O", 0.8787, 0.1653, 0.6245], ["O", 0.6774, 0.6232, 0.2752], ["Hf", 0.8075, 0.6651, 0.4352], ["O", 0.1909, 0.4586, 0.4623], ["Hf", 0.5681, 0.1846, 0.4047], ["Hf", 0.2638, 0.8619, 0.3216], ["O", 0.5546, 0.9726, 0.9926], ["Hf", 0.7022, 0.4092, 0.9105], ["O", 0.2626, 0.6788, 0.0379], ["Hf", 0.8136, 0.2449, 0.1782], ["O", 0.0286, 0.7156, 0.75], ["O", 0.9103, 0.6054, 0.2117], ["O", 0.444, 0.8479, 0.3829], ["Ti", 0.529, 0.6808, 0.3457], ["O", 0.6582, 0.0813, 0.5656], ["O", 0.8271, 0.4752, 0.4312], ["Ti", 0.2766, 0.0524, 0.5325], ["O", 0.3684, 0.5781, 0.8494], ["O", 0.7839, 0.0701, 0.8312], ["O", 0.2534, 0.2617, 0.7962], ["O", 0.7368, 0.0872, 0.1268], ["O", 0.9141, 0.9399, 0.0794], ["O", 0.0196, 0.1043, 0.8954], ["O", 0.8544, 0.84, 0.3999], ["Hf", 0.0865, 0.9746, 0.0301], ["O", 0.612, 0.3379, 0.5301], ["O", 0.4942, 0.1371, 0.2133], ["Hf", 0.3067, 0.1402, 0.1553], ["O", 0.7447, 0.228, 0.3681], ["O", 0.1221, 0.8471, 0.1872], ["Ti", 0.5075, 0.3322, 0.1393], ["O", 0.4539, 0.546, 0.4164], ["O", 0.4205, 0.4856, 0.1394], ["Ti", 0.9959, 0.473, 0.0765], ["O", 0.5142, 0.6207, 0.6424]]}, "run_times": ["r²SCAN and HSE06 on the channel's crystal in our DFT code (8 atoms): 44 s on 16 vCPUs (Intel Xeon).", "melt, quench and vibrations of the glass with PET-MAD, 6 runs (99 atoms): 1,071 to 1,687 s each on 4 vCPUs (AMD EPYC, Intel Xeon).", "r²SCAN relaxation of the glass in our DFT code, 6 runs (99 atoms): 210 to 593 s each on 16 vCPUs (AMD EPYC).", "levels of the glass in our DFT code, once with HSE06 and twice with dielectric-dependent PBE0, 6 runs (99 atoms): 359 to 707 s each on 16 vCPUs (AMD EPYC, Intel Xeon).", "melt and quench of the insulator on the channel with PET-MAD, 10 runs (224 atoms): 594 to 1,054 s each on 16 vCPUs (AMD EPYC, Intel Xeon).", "r²SCAN relaxation of the stack in our DFT code, 10 runs (224 atoms): 370 to 899 s each on 16 vCPUs (AMD EPYC, Intel Xeon)."]}